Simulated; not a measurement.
{"formula": "Li3Bi2PuS6", "space_group": "C2/m", "property": "band gap", "method": {"name": "HSE06, without phonons or spin–orbit coupling", "program": "dft", "known_error": "We have no test on such magnets, and in our tests on four magnetic dioxides of actinides HSE06 missed the measured gap by 0.3 eV on average."}, "notes": ["Whether the gap is direct is judged in the zone of the magnetic cell, which is twice as large as the crystal's primitive cell and folds its bands.", "Spin–orbit coupling, which is left out, may narrow this gap.", "In our tests on 266 insulators with bismuth, it took 0.45 eV off the gap in the median, and up to 1.7.", "HSE06 with spin–orbit coupling isn't set up here for magnets.", "The remaining notes are on the crystal's structure and ground state.", "A partly filled 5f shell has several states in r²SCAN, and a calculation can end in one that is up to 0.1 eV per atom above the lowest, with another gap and another ranking of the magnetic orders.", "r²SCAN puts the filled 5f levels of plutonium too high and the empty ones too low, so the real gap may be much wider than r²SCAN's.", "The ground state's two gaps alone don't show whether spin–orbit coupling has inverted the bands.", "r²SCAN can choose the wrong magnetic order, or give one to a crystal that really has none."], "caution": "The crystal's structure or ground state is in some doubt; see the notes after the results.", "structure": {"cell": {"a": 6.905, "b": 11.979, "c": 6.676, "beta": 110}, "sites": [["Li", "2a", 0, 0, 0], ["Li", "4g", 0, 0.3203, 0], ["Bi", "4h", 0, 0.1653, 0.5], ["Pu", "2d", 0, 0.5, 0.5], ["S", "4i", 0.2529, 0, 0.7569], ["S", "8j", 0.2479, 0.1659, 0.2408]], "relaxed_in": "r²SCAN", "starting_structure": "a calculated one from the Alexandria database"}, "values": {"band_gap_eV": 2.51, "gap_type": "indirect", "least_direct_gap_eV": 2.58, "band_gap_with_spin_orbit_eV": null}, "ground_state": {"method": "r²SCAN", "program": "dft", "energy_above_hull_meV_per_atom": 3, "band_gap_eV": 0.99, "band_gap_with_spin_orbit_eV": 0.68, "magnetic_order": "antiferromagnetic"}, "notes_on_the_results": {"notes": ["The remaining notes are on the crystal's structure and ground state.", "The ground state's moments on plutonium are the spins alone, without the orbital moments that spin–orbit coupling brings. The real moments on plutonium, and their order, may be quite different, or they may vanish.", "In its magnetic order, a distortion shifts atoms by up to 0.02 Å, which is averaged out in the structure that is given."]}, "run_times": {"this_property": ["HSE06 single point with band energies, 2 runs (24 atoms, 18 k-points, bands at 7 k-points, spin-polarised): 7.0 to 7.1 min each on 32 vCPUs.", "PBEsol+U single point, 2 runs (24 atoms, 9 k-points, spin-polarised): 24 to 72 s each on 4 vCPUs (Intel Xeon).", "PBEsol+U search for the lowest filling of the orbitals (24 atoms, 9 k-points, spin-polarised, light settings): 3.1 min on 4 vCPUs (Intel Xeon).", "Together these used 7.8 vCPU-hours."]}}